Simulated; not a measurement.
{"formula": "BaWO4", "space_group": "I4_1/a", "property": "relaxed structure and ground state", "method": {"name": "PBEsol", "program": "dft", "in_general": "The crystal is relaxed with density functional theory in a plane-wave PAW code, using PBEsol, a GGA functional, with spin. DFT starts from a learned potential's guess (PET-MAD or PET-OMat) where that lies near the starting structure, and from the starting structure too where the guess goes far. A few collinear magnetic orders are tried wherever a moment survives, and the relaxation keeps the starting symmetry unless such an order lowers it. All this is at 0 K, for perfectly ordered crystals, without zero-point energy, spin–orbit coupling, a Hubbard U or long-range dispersion forces."}, "structure": {"origin_choice": 2, "cell": {"a": 5.605, "c": 12.555}, "sites": [["Ba", "4a", 0, 0.25, 0.125], ["W", "4b", 0, 0.25, 0.625], ["O", "16f", 0.1285, 0.0188, 0.7045]], "relaxed_in": "PBEsol", "starting_structure": "a calculated one from the Materials Project", "before_relaxation": {"space_group": "I4_1/a", "origin_choice": 2, "cell": {"a": 5.667, "c": 12.739}, "sites": [["Ba", "4a", 0, 0.25, 0.125], ["W", "4b", 0, 0.25, 0.625], ["O", "16f", 0.1255, 0.0193, 0.7036]]}}, "values": {"volume_Å3_per_atom": 16.44, "density_g_per_cm3": 6.49, "formation_energy_eV_per_atom": -2.697, "band_gap_eV": 4.7, "least_direct_gap_eV": 4.75, "magnetic_order": "none"}, "notes_on_the_results": {"notes": ["Relaxed BaWO₄: space group I4_1/a, 12 atoms in the primitive cell, 16.44 Å³ per atom, 6.49 g/cm³", "Neighbours: Ba has 8 O (4 at 2.72 and 4 at 2.76 Å) [BaO₈ triangular dodecahedron]. W has 4 O at 1.79 Å [WO₄ tetrahedron]. O has 1 W at 1.79 Å and 2 Ba at 2.72 and 2.76 Å. The shortest Ba–W distance is 3.96 Å.", "Formation energy: −2.697 eV per atom, from bcc Ba (space group Im-3m), bcc W (space group Im-3m) and O₂ molecules.", "Magnetism: no moments survive from a start with parallel spins.", "Band gap (PBEsol): 4.70 eV, indirect, from Γ to the zone-boundary point k = (0, 0, 1). The least direct gap is 4.75 eV, at Γ. Here k is in the reciprocal axes of the conventional cell."]}, "run_times": {"this_calculation": ["PBEsol single point, 2 runs (12 atoms): 3 s (200 k-points) and 23 s (4×4×4 k-mesh, spin-polarised) on 4 vCPUs.", "PBEsol relaxation (12 atoms, 4×4×4 k-mesh, 6 steps): 11 s on 4 vCPUs (AMD EPYC).", "PBEsol single point with band energies, 2 runs (12 atoms, 4×4×4 k-mesh): 2 s (bands at 6 k-points) and 16 s (bands at 44 k-points) on 4 vCPUs.", "Together these used 3.7 vCPU-minutes."]}}